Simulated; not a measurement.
{"series": "Ions by the loss of X from AsMe2X, in the gas", "what_changes": "the ligand X", "about": "These values are gathered from the members' own records, and the series may have further members that aren't given here. A pair of members is compared in the methods that have both. The methods disagree on it if two put it in opposite orders, each by more than any stated margin, and it's otherwise too close to tell if one is within that margin. Signs are counted likewise. A percentage is null where the mean size is within the margin. Agreement between methods doesn't show that they're right.", "quantities": [{"quantity": "the threshold at 0 K of dissociative attachment, with the electron on what is lost, in eV", "methods_and_checks": ["A threshold is the least energy that an electron has to bring for the parts at rest, with no barrier or resonance calculated, and a negative one means that the step gives out energy. Single points in PySCF, in a triple-zeta basis with diffuse functions (quadruple zeta for CCSD(T)), on ωB97X-D3(BJ) structures, with a shared spin–orbit shift and, unless the value is vertical, zero-point energy. A member may never have been made. Each ion has the lowest form that any start reached. Other isomers weren't searched for, and may lie lower. Thresholds of attachment aren't checked against measurements."], "members": [{"member": "e⁻ + AsHMe2 → AsMe2 + H⁻ (X = H)", "ωB97M-V": 2.27, "PBE0-D3(BJ)": 2.37, "r²SCAN-D4": 2.29, "B2GP-PLYP-D3(BJ)": 2.46, "CCSD(T)": 2.34}, {"member": "e⁻ + AsMe3 → AsMe2 + CH3⁻ (X = Me)", "ωB97M-V": 2.69, "PBE0-D3(BJ)": 2.76, "r²SCAN-D4": 2.64, "B2GP-PLYP-D3(BJ)": 2.72, "CCSD(T)": 2.69}, {"member": "e⁻ + AsMe2(iPr) → AsMe2 + iPr⁻ (X = iPr, isopropyl)", "ωB97M-V": 2.81, "PBE0-D3(BJ)": 2.83, "r²SCAN-D4": 2.68, "B2GP-PLYP-D3(BJ)": 2.85, "CCSD(T)": 2.82}, {"member": "e⁻ + AsMe2(tBu) → AsMe2 + tBu⁻ (X = tBu, tert-butyl)", "ωB97M-V": 2.57, "PBE0-D3(BJ)": 2.54, "r²SCAN-D4": 2.36, "B2GP-PLYP-D3(BJ)": 2.57, "CCSD(T)": 2.54}, {"member": "e⁻ + AsMe2Ph → AsMe2 + Ph⁻ (X = Ph)", "ωB97M-V": 2.1, "PBE0-D3(BJ)": 2.22, "r²SCAN-D4": 2.1, "B2GP-PLYP-D3(BJ)": 2.21, "CCSD(T)": 2.15}, {"member": "e⁻ + AsMe2(SiMe3) → AsMe2 + SiMe3⁻ (X = SiMe3, trimethylsilyl)", "ωB97M-V": 1.95, "PBE0-D3(BJ)": 2.06, "r²SCAN-D4": 1.96, "B2GP-PLYP-D3(BJ)": 2.06, "CCSD(T)": 1.93}, {"member": "e⁻ + AsMe2(NCO) → AsMe2 + NCO⁻ (X = NCO, isocyanato)", "ωB97M-V": 0.0, "PBE0-D3(BJ)": 0.07, "r²SCAN-D4": 0.02, "B2GP-PLYP-D3(BJ)": 0.02, "CCSD(T)": -0.04}, {"member": "e⁻ + AsMe2(NHMe) → AsMe2 + NHMe⁻ (X = NHMe, methylamido)", "ωB97M-V": 2.26, "PBE0-D3(BJ)": 2.28, "r²SCAN-D4": 2.17, "B2GP-PLYP-D3(BJ)": 2.29, "CCSD(T)": 2.28}, {"member": "e⁻ + AsMe2(NHtBu) → AsMe2 + NHtBu⁻ (X = NHtBu, tert-butylamido)", "ωB97M-V": 1.98, "PBE0-D3(BJ)": 2.0, "r²SCAN-D4": 1.84, "B2GP-PLYP-D3(BJ)": 1.99, "CCSD(T)": 1.96}, {"member": "e⁻ + AsMe2(NEtMe) → AsMe2 + NEtMe⁻ (X = NEtMe, ethylmethylamido)", "ωB97M-V": 1.81, "PBE0-D3(BJ)": 1.78, "r²SCAN-D4": 1.62, "B2GP-PLYP-D3(BJ)": 1.83, "CCSD(T)": 1.85}, {"member": "e⁻ + AsMe2(NEt2) → AsMe2 + NEt2⁻ (X = NEt2, diethylamido)", "ωB97M-V": 1.69, "PBE0-D3(BJ)": 1.67, "r²SCAN-D4": 1.49, "B2GP-PLYP-D3(BJ)": 1.72, "CCSD(T)": 1.72}, {"member": "e⁻ + AsMe2(NiPr2) → AsMe2 + NiPr2⁻ (X = NiPr2, diisopropylamido)", "ωB97M-V": 1.62, "PBE0-D3(BJ)": 1.61, "r²SCAN-D4": 1.41, "B2GP-PLYP-D3(BJ)": 1.64}, {"member": "e⁻ + AsMe2(OiPr) → AsMe2 + OiPr⁻ (X = OiPr, isopropoxo)", "ωB97M-V": 1.38, "PBE0-D3(BJ)": 1.34, "r²SCAN-D4": 1.25, "B2GP-PLYP-D3(BJ)": 1.39, "CCSD(T)": 1.41}, {"member": "e⁻ + AsMe2(OtBu) → AsMe2 + OtBu⁻ (X = OtBu, tert-butoxo)", "ωB97M-V": 1.33, "PBE0-D3(BJ)": 1.31, "r²SCAN-D4": 1.2, "B2GP-PLYP-D3(BJ)": 1.35, "CCSD(T)": 1.35}, {"member": "e⁻ + AsMe2(OSiMe3) → AsMe2 + OSiMe3⁻ (X = OSiMe3, trimethylsiloxo)", "ωB97M-V": 0.84, "PBE0-D3(BJ)": 0.87, "r²SCAN-D4": 0.76, "B2GP-PLYP-D3(BJ)": 0.87, "CCSD(T)": 0.82}, {"member": "e⁻ + AsMe2(SMe) → AsMe2 + SMe⁻ (X = SMe, methanethiolato)", "ωB97M-V": 0.79, "PBE0-D3(BJ)": 0.9, "r²SCAN-D4": 0.82, "B2GP-PLYP-D3(BJ)": 0.86, "CCSD(T)": 0.81}], "agreement": {"margin": 0.05, "all methods": {"on_each_member's_sign": {"agree": 15, "disagree": 0, "too_close_to_tell": 1}, "on_each_pair's_order": {"agree": 115, "disagree": 0, "too_close_to_tell": 5}}, "PBE0-D3(BJ) against ωB97M-V": {"on_each_member's_sign": {"agree": 15, "disagree": 0, "too_close_to_tell": 1}, "on_each_pair's_order": {"agree": 116, "disagree": 0, "too_close_to_tell": 4}, "mean_difference": 0.0325, "mean_absolute_difference_as_percent_of_the_mean_size": 2.9, "mean_absolute_difference_in_changes_between_members_as_percent_of_their_mean_size": 7.6}, "r²SCAN-D4 against ωB97M-V": {"on_each_member's_sign": {"agree": 15, "disagree": 0, "too_close_to_tell": 1}, "on_each_pair's_order": {"agree": 115, "disagree": 0, "too_close_to_tell": 5}, "mean_difference": -0.0925, "mean_absolute_difference_as_percent_of_the_mean_size": 5.8, "mean_absolute_difference_in_changes_between_members_as_percent_of_their_mean_size": 11.9}, "B2GP-PLYP-D3(BJ) against ωB97M-V": {"on_each_member's_sign": {"agree": 15, "disagree": 0, "too_close_to_tell": 1}, "on_each_pair's_order": {"agree": 116, "disagree": 0, "too_close_to_tell": 4}, "mean_difference": 0.0463, "mean_absolute_difference_as_percent_of_the_mean_size": 2.6, "mean_absolute_difference_in_changes_between_members_as_percent_of_their_mean_size": 5.7}, "CCSD(T) against ωB97M-V": {"on_each_member's_sign": {"agree": 14, "disagree": 0, "too_close_to_tell": 1}, "on_each_pair's_order": {"agree": 101, "disagree": 0, "too_close_to_tell": 4}, "mean_difference": 0.0107, "mean_absolute_difference_as_percent_of_the_mean_size": 1.6, "mean_absolute_difference_in_changes_between_members_as_percent_of_their_mean_size": 4.1}}}, {"quantity": "the threshold at 0 K of dissociative ionisation, in eV", "methods_and_checks": ["A threshold is the least energy that an electron has to bring for the parts at rest, with no barrier or resonance calculated, and a negative one means that the step gives out energy. Single points in PySCF, in a triple-zeta basis with diffuse functions (quadruple zeta for CCSD(T)), on ωB97X-D3(BJ) structures, with a shared spin–orbit shift and, unless the value is vertical, zero-point energy. A member may never have been made. Each ion has the lowest form that any start reached. Other isomers weren't searched for, and may lie lower. The check that follows covers only the members that are marked as within it. On 16 measured thresholds of dissociative ionisation (of halomethanes, three hydrides and three carbonyls), ωB97M-V is off by a mean of 0.25 eV (2.1%), which passes the limit of 3% that was set beforehand, as do its trends."], "members": [{"member": "e⁻ + AsHMe2 → AsMe2⁺ + H + 2 e⁻ (X = H)", "ωB97M-V": 10.8, "PBE0-D3(BJ)": 10.81, "r²SCAN-D4": 10.92, "B2GP-PLYP-D3(BJ)": 10.8, "CCSD(T)": 10.92}, {"member": "e⁻ + AsMe3 → AsMe2⁺ + CH3 + 2 e⁻ (X = Me)", "ωB97M-V": 10.51, "PBE0-D3(BJ)": 10.55, "r²SCAN-D4": 10.47, "B2GP-PLYP-D3(BJ)": 10.5, "CCSD(T)": 10.6}, {"member": "e⁻ + AsMe2(iPr) → AsMe2⁺ + iPr + 2 e⁻ (X = iPr, isopropyl)", "ωB97M-V": 10.29, "PBE0-D3(BJ)": 10.28, "r²SCAN-D4": 10.21, "B2GP-PLYP-D3(BJ)": 10.33, "CCSD(T)": 10.45}, {"member": "e⁻ + AsMe2(tBu) → AsMe2⁺ + tBu + 2 e⁻ (X = tBu, tert-butyl)", "ωB97M-V": 10.2, "PBE0-D3(BJ)": 10.16, "r²SCAN-D4": 10.09, "B2GP-PLYP-D3(BJ)": 10.26, "CCSD(T)": 10.39}, {"member": "e⁻ + AsMe2Ph → AsMe2⁺ + Ph + 2 e⁻ (X = Ph)", "ωB97M-V": 10.99, "PBE0-D3(BJ)": 10.99, "r²SCAN-D4": 10.91, "B2GP-PLYP-D3(BJ)": 11.1, "CCSD(T)": 11.13}, {"member": "e⁻ + AsMe2(SiMe3) → AsMe2⁺ + SiMe3 + 2 e⁻ (X = SiMe3, trimethylsilyl)", "ωB97M-V": 10.64, "PBE0-D3(BJ)": 10.63, "r²SCAN-D4": 10.6, "B2GP-PLYP-D3(BJ)": 10.66, "CCSD(T)": 10.71}, {"member": "e⁻ + AsMe2(NCO) → AsMe2⁺ + NCO + 2 e⁻ (X = NCO, isocyanato)", "ωB97M-V": 11.25, "PBE0-D3(BJ)": 11.34, "r²SCAN-D4": 11.32, "B2GP-PLYP-D3(BJ)": 11.44, "CCSD(T)": 11.4}, {"member": "e⁻ + AsMe2(NHMe) → AsMe2⁺ + NHMe + 2 e⁻ (X = NHMe, methylamido)", "ωB97M-V": 10.42, "PBE0-D3(BJ)": 10.42, "r²SCAN-D4": 10.37, "B2GP-PLYP-D3(BJ)": 10.48, "CCSD(T)": 10.58}, {"member": "e⁻ + AsMe2(NHtBu) → AsMe2⁺ + NHtBu + 2 e⁻ (X = NHtBu, tert-butylamido)", "ωB97M-V": 10.48, "PBE0-D3(BJ)": 10.47, "r²SCAN-D4": 10.42, "B2GP-PLYP-D3(BJ)": 10.55, "CCSD(T)": 10.63}, {"member": "e⁻ + AsMe2(NEtMe) → AsMe2⁺ + NEtMe + 2 e⁻ (X = NEtMe, ethylmethylamido)", "ωB97M-V": 10.14, "PBE0-D3(BJ)": 10.13, "r²SCAN-D4": 10.08, "B2GP-PLYP-D3(BJ)": 10.23, "CCSD(T)": 10.34}, {"member": "e⁻ + AsMe2(NEt2) → AsMe2⁺ + NEt2 + 2 e⁻ (X = NEt2, diethylamido)", "ωB97M-V": 10.12, "PBE0-D3(BJ)": 10.11, "r²SCAN-D4": 10.04, "B2GP-PLYP-D3(BJ)": 10.22, "CCSD(T)": 10.32}, {"member": "e⁻ + AsMe2(NiPr2) → AsMe2⁺ + NiPr2 + 2 e⁻ (X = NiPr2, diisopropylamido)", "ωB97M-V": 10.13, "PBE0-D3(BJ)": 10.1, "r²SCAN-D4": 10.01, "B2GP-PLYP-D3(BJ)": 10.21}, {"member": "e⁻ + AsMe2(OiPr) → AsMe2⁺ + OiPr + 2 e⁻ (X = OiPr, isopropoxo)", "ωB97M-V": 10.87, "PBE0-D3(BJ)": 10.83, "r²SCAN-D4": 10.87, "B2GP-PLYP-D3(BJ)": 11.0, "CCSD(T)": 11.1}, {"member": "e⁻ + AsMe2(OtBu) → AsMe2⁺ + OtBu + 2 e⁻ (X = OtBu, tert-butoxo)", "ωB97M-V": 10.88, "PBE0-D3(BJ)": 10.83, "r²SCAN-D4": 10.87, "B2GP-PLYP-D3(BJ)": 11.01, "CCSD(T)": 11.1}, {"member": "e⁻ + AsMe2(OSiMe3) → AsMe2⁺ + OSiMe3 + 2 e⁻ (X = OSiMe3, trimethylsiloxo)", "ωB97M-V": 11.5, "PBE0-D3(BJ)": 11.46, "r²SCAN-D4": 11.49, "B2GP-PLYP-D3(BJ)": 11.66, "CCSD(T)": 11.73}, {"member": "e⁻ + AsMe2(SMe) → AsMe2⁺ + SMe + 2 e⁻ (X = SMe, methanethiolato)", "ωB97M-V": 10.35, "PBE0-D3(BJ)": 10.45, "r²SCAN-D4": 10.47, "B2GP-PLYP-D3(BJ)": 10.42, "CCSD(T)": 10.47}], "agreement": {"margin": 0.05, "all methods": {"on_each_member's_sign": {"agree": 16, "disagree": 0}, "on_each_pair's_order": {"agree": 101, "disagree": 1, "too_close_to_tell": 18}}, "PBE0-D3(BJ) against ωB97M-V": {"on_each_member's_sign": {"agree": 16, "disagree": 0}, "on_each_pair's_order": {"agree": 108, "disagree": 0, "too_close_to_tell": 12}, "mean_difference": -0.000625, "mean_absolute_difference_as_percent_of_the_mean_size": 0.3, "mean_absolute_difference_in_changes_between_members_as_percent_of_their_mean_size": 9.6}, "r²SCAN-D4 against ωB97M-V": {"on_each_member's_sign": {"agree": 16, "disagree": 0}, "on_each_pair's_order": {"agree": 104, "disagree": 1, "too_close_to_tell": 15}, "mean_difference": -0.0269, "mean_absolute_difference_as_percent_of_the_mean_size": 0.6, "mean_absolute_difference_in_changes_between_members_as_percent_of_their_mean_size": 16.9}, "B2GP-PLYP-D3(BJ) against ωB97M-V": {"on_each_member's_sign": {"agree": 16, "disagree": 0}, "on_each_pair's_order": {"agree": 111, "disagree": 0, "too_close_to_tell": 9}, "mean_difference": 0.0813, "mean_absolute_difference_as_percent_of_the_mean_size": 0.8, "mean_absolute_difference_in_changes_between_members_as_percent_of_their_mean_size": 13.4}, "CCSD(T) against ωB97M-V": {"on_each_member's_sign": {"agree": 15, "disagree": 0}, "on_each_pair's_order": {"agree": 96, "disagree": 0, "too_close_to_tell": 9}, "mean_difference": 0.162, "mean_absolute_difference_as_percent_of_the_mean_size": 1.5, "mean_absolute_difference_in_changes_between_members_as_percent_of_their_mean_size": 12.1}}}, {"quantity": "the threshold at 0 K of dissociative attachment, with the electron on what remains, in eV", "methods_and_checks": ["A threshold is the least energy that an electron has to bring for the parts at rest, with no barrier or resonance calculated, and a negative one means that the step gives out energy. Single points in PySCF, in a triple-zeta basis with diffuse functions (quadruple zeta for CCSD(T)), on ωB97X-D3(BJ) structures, with a shared spin–orbit shift and, unless the value is vertical, zero-point energy. A member may never have been made. Each ion has the lowest form that any start reached. Other isomers weren't searched for, and may lie lower. Thresholds of attachment aren't checked against measurements."], "members": [{"member": "e⁻ + AsHMe2 → AsMe2⁻ + H (X = H)", "ωB97M-V": 2.39, "PBE0-D3(BJ)": 2.38, "r²SCAN-D4": 2.4, "B2GP-PLYP-D3(BJ)": 2.37, "CCSD(T)": 2.36}, {"member": "e⁻ + AsMe3 → AsMe2⁻ + CH3 (X = Me)", "ωB97M-V": 2.1, "PBE0-D3(BJ)": 2.12, "r²SCAN-D4": 1.95, "B2GP-PLYP-D3(BJ)": 2.07, "CCSD(T)": 2.04}, {"member": "e⁻ + AsMe2(iPr) → AsMe2⁻ + iPr (X = iPr, isopropyl)", "ωB97M-V": 1.88, "PBE0-D3(BJ)": 1.85, "r²SCAN-D4": 1.69, "B2GP-PLYP-D3(BJ)": 1.9, "CCSD(T)": 1.89}, {"member": "e⁻ + AsMe2(tBu) → AsMe2⁻ + tBu (X = tBu, tert-butyl)", "ωB97M-V": 1.79, "PBE0-D3(BJ)": 1.73, "r²SCAN-D4": 1.56, "B2GP-PLYP-D3(BJ)": 1.83, "CCSD(T)": 1.82}, {"member": "e⁻ + AsMe2Ph → AsMe2⁻ + Ph (X = Ph)", "ωB97M-V": 2.58, "PBE0-D3(BJ)": 2.56, "r²SCAN-D4": 2.38, "B2GP-PLYP-D3(BJ)": 2.67, "CCSD(T)": 2.56}, {"member": "e⁻ + AsMe2(SiMe3) → AsMe2⁻ + SiMe3 (X = SiMe3, trimethylsilyl)", "ωB97M-V": 2.23, "PBE0-D3(BJ)": 2.2, "r²SCAN-D4": 2.08, "B2GP-PLYP-D3(BJ)": 2.23, "CCSD(T)": 2.14}, {"member": "e⁻ + AsMe2(NCO) → AsMe2⁻ + NCO (X = NCO, isocyanato)", "ωB97M-V": 2.84, "PBE0-D3(BJ)": 2.91, "r²SCAN-D4": 2.8, "B2GP-PLYP-D3(BJ)": 3.01, "CCSD(T)": 2.83}, {"member": "e⁻ + AsMe2(NHMe) → AsMe2⁻ + NHMe (X = NHMe, methylamido)", "ωB97M-V": 2.01, "PBE0-D3(BJ)": 1.99, "r²SCAN-D4": 1.85, "B2GP-PLYP-D3(BJ)": 2.05, "CCSD(T)": 2.01}, {"member": "e⁻ + AsMe2(NHtBu) → AsMe2⁻ + NHtBu (X = NHtBu, tert-butylamido)", "ωB97M-V": 2.08, "PBE0-D3(BJ)": 2.04, "r²SCAN-D4": 1.9, "B2GP-PLYP-D3(BJ)": 2.12, "CCSD(T)": 2.07}, {"member": "e⁻ + AsMe2(NEtMe) → AsMe2⁻ + NEtMe (X = NEtMe, ethylmethylamido)", "ωB97M-V": 1.74, "PBE0-D3(BJ)": 1.7, "r²SCAN-D4": 1.55, "B2GP-PLYP-D3(BJ)": 1.8, "CCSD(T)": 1.77}, {"member": "e⁻ + AsMe2(NEt2) → AsMe2⁻ + NEt2 (X = NEt2, diethylamido)", "ωB97M-V": 1.72, "PBE0-D3(BJ)": 1.68, "r²SCAN-D4": 1.52, "B2GP-PLYP-D3(BJ)": 1.79, "CCSD(T)": 1.75}, {"member": "e⁻ + AsMe2(NiPr2) → AsMe2⁻ + NiPr2 (X = NiPr2, diisopropylamido)", "ωB97M-V": 1.72, "PBE0-D3(BJ)": 1.67, "r²SCAN-D4": 1.49, "B2GP-PLYP-D3(BJ)": 1.78}, {"member": "e⁻ + AsMe2(OiPr) → AsMe2⁻ + OiPr (X = OiPr, isopropoxo)", "ωB97M-V": 2.47, "PBE0-D3(BJ)": 2.4, "r²SCAN-D4": 2.35, "B2GP-PLYP-D3(BJ)": 2.57, "CCSD(T)": 2.54}, {"member": "e⁻ + AsMe2(OtBu) → AsMe2⁻ + OtBu (X = OtBu, tert-butoxo)", "ωB97M-V": 2.47, "PBE0-D3(BJ)": 2.4, "r²SCAN-D4": 2.35, "B2GP-PLYP-D3(BJ)": 2.58, "CCSD(T)": 2.53}, {"member": "e⁻ + AsMe2(OSiMe3) → AsMe2⁻ + OSiMe3 (X = OSiMe3, trimethylsiloxo)", "ωB97M-V": 3.09, "PBE0-D3(BJ)": 3.04, "r²SCAN-D4": 2.97, "B2GP-PLYP-D3(BJ)": 3.23, "CCSD(T)": 3.17}, {"member": "e⁻ + AsMe2(SMe) → AsMe2⁻ + SMe (X = SMe, methanethiolato)", "ωB97M-V": 1.94, "PBE0-D3(BJ)": 2.02, "r²SCAN-D4": 1.95, "B2GP-PLYP-D3(BJ)": 1.99, "CCSD(T)": 1.91}], "agreement": {"margin": 0.05, "all methods": {"on_each_member's_sign": {"agree": 16, "disagree": 0}, "on_each_pair's_order": {"agree": 101, "disagree": 1, "too_close_to_tell": 18}}, "PBE0-D3(BJ) against ωB97M-V": {"on_each_member's_sign": {"agree": 16, "disagree": 0}, "on_each_pair's_order": {"agree": 108, "disagree": 0, "too_close_to_tell": 12}, "mean_difference": -0.0225, "mean_absolute_difference_as_percent_of_the_mean_size": 2.0, "mean_absolute_difference_in_changes_between_members_as_percent_of_their_mean_size": 9.8}, "r²SCAN-D4 against ωB97M-V": {"on_each_member's_sign": {"agree": 16, "disagree": 0}, "on_each_pair's_order": {"agree": 104, "disagree": 1, "too_close_to_tell": 15}, "mean_difference": -0.141, "mean_absolute_difference_as_percent_of_the_mean_size": 6.6, "mean_absolute_difference_in_changes_between_members_as_percent_of_their_mean_size": 17.6}, "B2GP-PLYP-D3(BJ) against ωB97M-V": {"on_each_member's_sign": {"agree": 16, "disagree": 0}, "on_each_pair's_order": {"agree": 111, "disagree": 0, "too_close_to_tell": 9}, "mean_difference": 0.0587, "mean_absolute_difference_as_percent_of_the_mean_size": 3.0, "mean_absolute_difference_in_changes_between_members_as_percent_of_their_mean_size": 13.2}, "CCSD(T) against ωB97M-V": {"on_each_member's_sign": {"agree": 15, "disagree": 0}, "on_each_pair's_order": {"agree": 97, "disagree": 0, "too_close_to_tell": 8}, "mean_difference": 0.004, "mean_absolute_difference_as_percent_of_the_mean_size": 1.7, "mean_absolute_difference_in_changes_between_members_as_percent_of_their_mean_size": 11.6}}}]}